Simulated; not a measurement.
{"formula": "Cs2RuBr2Cl4", "space_group": "I4/mmm", "property": "magnetic ordering temperature, exchange couplings and magnons", "method": {"name": "r²SCAN+rVV10 fit to collinear orders' energies, with a classical Monte Carlo", "program": "The DFT code and UppASD 6.0.2", "known_error": "On insulators in our tests, it came within a quarter of the measured ordering temperature for 8 of 17, and was mostly too high."}, "notes": ["These values belong to the calculated collinear order, which may well not be the real one, and another order would have others.", "The couplings are from the energies of collinear orders, with the relaxed crystal held. 10 runs were made, in cells of up to 36 atoms. The k-meshes have 16 to 36 points.", "The Curie–Weiss temperature is much rougher than an ordering temperature, and can have the wrong sign where couplings compete.", "With the same couplings, quantum spins S would have mean-field and Curie–Weiss temperatures (S + 1)/S times as large as these classical ones.", "The remaining notes are on the crystal's structure and ground state.", "Without a U, the gap in r²SCAN+rVV10 of a compound with moments on an open d shell can be several times too narrow.", "r²SCAN+rVV10 can choose the wrong magnetic order, or give one to a crystal that really has none."], "caution": "Some of these results are doubtful; see the notes after them.", "structure": {"cell": {"a": 7.354, "c": 10.05}, "sites": [["Cs", "4d", 0, 0.5, 0.25], ["Ru", "2a", 0, 0, 0], ["Br", "4e", 0, 0, 0.2494], ["Cl", "8h", 0.2249, 0.2249, 0]], "relaxed_in": "r²SCAN+rVV10", "starting_structure": "a calculated one from the Alexandria database"}, "values": {"neel_temperature_K": null}, "ground_state": {"method": "r²SCAN+rVV10", "program": "dft", "energy_above_hull_meV_per_atom": 1, "magnetic_order": "antiferromagnetic", "kind_of_order_is_decided_in_this_method": false}, "notes_on_the_results": {"notes": ["Those differ slightly, which adds to the error of any difference between the runs, and can by itself fail a check.", "The fit is too poor for any of the figures below to be given as a value. Such a misfit comes from couplings of more than two spins, from orbitals that are filled differently in different orders, or from longer couplings than could be fitted.", "They are fitted to E = −Σ J e·e over pairs of unit vectors, so a positive J favours parallel spins. There are 2 couplings, out to 7.4 Å, which take in those of longer bonds. The fit misses the energies by 11 meV per spin, where those energies span 56 meV per spin. The spins are Ru 2.0 μB, by the orders' net moments.", "The chief couplings in meV, each with the first atom's number of such neighbours and how their spins lie: Ru–Ru +5.01 (8 at 7.23 Å, half opposed), −7.84 (4 at 7.35 Å, opposed).", "All of one atom's couplings add up to: Ru +31.4 meV. In such a sum each counts as positive where it favours this order. In the model, parallel spins lie 11 meV per spin above this order, with the structure held.", "In the model this order is stable against every small turn, so no spiral, canting or other order lies lower.", "In a classical Monte Carlo (UppASD) it orders at 48 K, against 121 K in mean field. In one direction its order has next to no stiffness, since its layers or chains are hardly coupled or since couplings cancel, and a lone layer or chain of such spins never quite orders. So the Monte Carlo's figure is only an estimate: the temperature at which the order spreads across the finite sample that was simulated, or across one of its layers. Whether and where the real crystal orders would depend on its anisotropy and on quantum fluctuations, which are left out. Couplings that oppose this order cancel 39% of those that favour it. The Monte Carlo's figure is sensitive to errors in that share. The Curie–Weiss temperature is +34 K for these classical spins.", "Magnons, by UppASD's linear spin-wave theory without anisotropy: their band is 51 meV wide, and long waves travel at 19 km/s in the fastest direction. The long waves' speed in the slowest direction couldn't be settled.", "The remaining notes are on the crystal's structure and ground state.", "The magnetic order is undecided, since the lowest states are too close to rank with confidence.", "The ground state leaves out spin–orbit coupling, which is strong on Ru, and can change or remove the moments, and with them the order and any gap."]}, "run_times": {"this_property": ["r²SCAN+rVV10 single point, 8 runs (spin-polarised): from 9 s to 58 s (both of those: 36 atoms, 16 k-points) on 16 vCPUs, summing to 4.0 min.", "r²SCAN+rVV10 single point, 2 runs (18 atoms, 36 k-points, spin-polarised): 60 to 82 s each on 4 vCPUs (Intel Xeon).", "UppASD, classical Heisenberg Monte Carlo temperature scan with the model's ground state and spin waves (2 spins and 12 couplings per cell, supercells of some thousands of spins): 45 s on 16 vCPUs (AMD EPYC).", "Together these used 85 vCPU-minutes."]}}